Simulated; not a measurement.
{"formula": "BaZn2As2", "space_group": "Pnma", "property": "point defect", "of": {"defect": "As vacancy", "site": ["As", "4c", 0.3504, 0.25, 0.0399]}, "method": {"name": "r²SCAN supercell at one k-point, searched from several starting structures in PBEsol, corrected for its size, and set against HSE06's band edges", "program": "VASP 6.6.1, with our DFT code for the band edges and the permittivity, and pydefect 0.10.1 for the correction", "known_error": "Seven anion vacancies' levels were 0.6 eV from measured ones on average; formation energies were 0.5 eV off for Schottky and Frenkel pairs, nearly all in halides, and a like calculation of neutral oxygen vacancies was 0.8 eV off."}, "caution": "Some of these results are doubtful; see the notes after them.", "values": {"host_band_gap_eV": 0.78, "stable_charges": [1, -1, -2], "further_charges_may_be_stable": true, "transition_levels": [{"charges": "+1/-1", "above_valence_band_eV": 0.59, "below_conduction_band_eV": 0.19}, {"charges": "-1/-2", "above_valence_band_eV": 0.62, "below_conduction_band_eV": 0.16}], "formation_energy_with_fermi_level_at_valence_band_top_eV": {"+3": 2.02, "+2": 1.67, "+1": 1.48, "-1": 2.65, "-2": 3.27, "-3": 4.18}, "formation_energy_with_fermi_level_in_mid_gap_eV": 1.87, "growth_for_these_energies": {"favours_the_defect": "most", "chemical_potentials_from_elements_at_0_K_eV": {"As": -1.14}, "in_equilibrium_with": ["solid BaZn₁₃ from the Materials Project", "solid Ba₂ZnAs₂ from the Materials Project"]}, "opposite_growth": {"chemical_potentials_from_elements_at_0_K_eV": {"As": -0.06}, "in_equilibrium_with": ["solid Ba₃As₁₄ from the Materials Project", "solid ZnAs₂ from the Materials Project"], "adds_to_formation_energy_eV": 1.08}, "unpaired_electrons": {"+1": 0, "-1": 0, "-2": 1}, "capture_of_a_carrier": {"charge_before": -2, "captures": "hole", "zero_phonon_line_eV": 0.62, "relaxation_energy_eV": 0.25, "mean_phonon_energy_meV": 15, "huang_rhys_factor": 17.0, "classical_barrier_to_nonradiative_capture_eV": 0.14, "emission_peak_if_radiative_eV": 0.37, "emission_width_at_300_K_eV": 0.27}}, "structure": {"cell": {"a": 10.032, "b": 4.246, "c": 10.874}, "sites": [["Ba", "4c", 0.247, 0.25, 0.3262], ["Zn", "4c", 0.048, 0.25, 0.6172], ["Zn", "4c", 0.099, 0.25, 0.0505], ["As", "4c", 0.3504, 0.25, 0.0399], ["As", "4c", 0.4788, 0.25, 0.6595]], "relaxed_in": "r²SCAN", "starting_structure": "a measured one from the Crystallography Open Database"}, "ground_state": {"method": "r²SCAN", "program": "our DFT code", "energy_above_hull_meV_per_atom": 0, "magnetic_order": "none"}, "notes_on_the_results": {"notes": ["Charges from +3 to −3 were calculated, in a supercell of 60 atoms whose images lie 10.0 Å apart. There, at one mean-value k-point, away from Γ, VASP relaxed 24 defect structures with PBEsol, and then, with r²SCAN, the best at each charge that the defect held. A relaxation stops, often at its first step in the second functional, once it is predicted to gain under 4 meV more in the first or 8 meV in the second, and that gain is counted. One that runs out of steps may have up to 50 meV left. The size correction (after Kumagai and Oba) uses a static permittivity of 19 to 24 by axis, from our DFT code's perturbation theory with r²SCAN. That functional gives this crystal a direct gap of only 0.54 eV, so the permittivity is a rough one, from a coarse k-mesh that avoids the points of high symmetry. Of two sites it is on the one that is lowest at a charge of +3, by 0.22 eV in PBEsol. Its other charges were started only there, and on another site its levels may differ.", "Aligned by the mean electrostatic potential, HSE06's valence-band top lies 0.17 eV below r²SCAN's, and its conduction-band bottom 0.10 eV above r²SCAN's, whose gap is 0.51 eV with the supercell's settings. Unless it is said below, a deep level stays put while those edges move, so its depth changes by that edge's shift.", "The level (+1/−1) takes more than one electron at once (negative U), and there the charge 0 lies 0.18 eV higher by a hydrogen-like estimate.", "At a charge of +1, its 4 nearest Zn (at first 2.50 to 2.62 Å away) move by up to 0.2 Å outwards and 0.2 Å inwards. At a charge of −1, one Zn atom nearby moves 2.3 Å, into the empty site, and then has 3 Zn at 2.45 to 2.78 Å and 3 Ba at 3.25 to 3.43 Å. At a charge of −2, with one unpaired electron and 33% of the atoms' spin on two Zn, one Zn atom nearby moves 2.5 Å, into the empty site, and then has 3 Zn at 2.45 to 2.53 Å and 3 Ba at 3.19 to 3.32 Å.", "At a charge of +3 it or the atoms near it can rearrange, but the best such structure that was found misses being stable by 0.55 eV where it comes nearest: its 4 nearest Zn (at first 2.50 to 2.62 Å away) move about 0.4 Å outwards.", "At a charge of −2 the defect can capture a hole from the valence-band top, which frees 0.62 eV. The atoms then move, by 3.8 amu^½ Å in mass-weighted distance, and give 0.25 eV to phonons, so the emission peaks at 0.37 eV. Of that relaxation, 0.07 eV is the correction for the cell's size, mostly for the ions' polarisation beyond it. The motion and its forces are only those within the cell. By the forces that set off that motion, the phonons' mean energy is 15 meV, and so the Huang–Rhys factor is 17. That makes the band 0.14 eV wide at half its height in the cold, and 0.27 eV at 300 K. The two states' parabolas cross 0.14 eV up, which is the classical barrier to capture without light. Any error in HSE06's gap passes into these energies. Stiff modes rule the phonons' mean energy, so the Huang–Rhys factor is a lower bound. In our tests in GaN, this method's emission peaks were 0.15 to 0.9 eV too low.", "That near the conduction-band bottom, and at so high a charge, (−1/−2) may not lie in the gap at all, given the error of the correction for the cell's size.", "With the Fermi level at the conduction-band bottom, Zn on As's site and a distant vacancy of Zn together cost 0.7 eV less, so there this vacancy may turn into such a pair. A separate search, for the crystal's doping limits, found this defect lower, with a formation energy at the valence-band top of 2.88 eV at a charge of −2, though perhaps on another site. So a stable charge or a level may be missing or wrong here.", "At a charge of +2, where it isn't stable, the last carriers may be the band's own, which only so small a cell holds near the defect. At a charge of −1 and −2 it has in effect become Zn on As's site beside a vacancy of Zn. No barrier to that change was calculated, so a plain vacancy may persist, with other levels. Only the nearest neighbours are listed, so longer bonds may be left out.", "The remaining notes are on the crystal's structure and ground state.", "Learned potentials relaxed some other structures of this formula and put them higher, and DFT didn't calculate them, so one may still be lower.", "At its size, the gap in r²SCAN is typically 20 to 40% too narrow, by our tests, and can be under half the real one."]}, "run_times": {"this_property": ["Our DFT code, r²SCAN single point (20 atoms, 24 k-points): 17 s on 4 vCPUs (Intel Xeon 6975P-C).", "Our DFT code, HSE06 single point (20 atoms, 32 k-points): 1.8 min on 32 vCPUs (AMD EPYC).", "Our DFT code, r²SCAN single point with band energies (20 atoms, 63 k-points, bands at 4 k-points): 18 s on 4 vCPUs (AMD EPYC 9R45).", "Our DFT code, r²SCAN DFPT permittivity and Born charges with their ground state (20 atoms, 20 k-points): 46 s on one H100 GPU.", "Our DFT code, r²SCAN DFPT Γ-point phonons with their ground state (20 atoms, 20 k-points): 24 min on 16 vCPUs (AMD EPYC).", "pydefect, finite-size charge corrections, 29 runs: 2 to 3 s each on 4 vCPUs, summing to 74 s.", "Its runs, timed or not, include those on the perfect crystal, and any on an element, but not those behind its hull of competing phases."]}}